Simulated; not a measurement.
{"formula": "TlRe3Se4Cl2", "space_group": "P-1", "property": "orbital make-up of the electronic states", "method": {"name": "r²SCAN+rVV10, with Löwdin's projections of the states", "program": "our DFT code", "known_error": "In our tests on 61 crystals, our DFT code and VASP agreed within 0.05 eV on a centre and 1 point on a share nine times in ten, but another choice of orbitals often changes a share by 10 to 60% of itself, and typically moves a centre by 0.1 eV, or by 0.3 for an early metal's d and 0.7 for a metal's p."}, "notes": ["Our DFT code projects the states on free atoms' orbitals, made orthogonal by Löwdin's method, and our own script averages over energy, so counts and shares are approximate.", "A shell's centre is the mean energy of the middle 80% of its filled states, over all its element's atoms, and its marks are the means around their 10% and 90% points. Its count includes its share of the bonds, so a formally empty shell has one too.", "The shares of the highest filled and the lowest empty state are means over any states that are degenerate with them. Those within 0.3 eV can differ, since a flatter band nearby can outweigh that state.", "The rest of the states lies in shells that aren't named, such as most elements' outer s, or in no orbital, as between the atoms. Most metals' empty p shells aren't projected on, so their neighbours' counts and shares take in part of that weight.", "These states are calculated without spin–orbit coupling, which would split Re 5d, Se 4p and Tl 6p.", "The remaining notes are on the crystal's structure and ground state.", "The gap in r²SCAN+rVV10 is typically 20 to 30% too narrow, by our tests."], "structure": {"cell": {"a": 6.592, "b": 8.764, "c": 8.842, "alpha": 84.94, "beta": 82.5, "gamma": 68.87}, "sites": [["Tl", "2i", 0.2012, 0.1311, 0.4672], ["Re", "2i", 0.2757, 0.4204, 0.0244], ["Re", "2i", 0.3221, 0.6839, 0.1047], ["Re", "2i", 0.4068, 0.6032, 0.8158], ["Se", "2i", 0.0209, 0.7152, 0.942], ["Se", "2i", 0.2002, 0.4967, 0.3006], ["Se", "2i", 0.3628, 0.3423, 0.7505], ["Se", "2i", 0.4557, 0.8555, 0.8978], ["Cl", "2i", 0.0848, 0.9218, 0.2414], ["Cl", "2i", 0.2872, 0.7412, 0.5758]], "relaxed_in": "r²SCAN+rVV10", "starting_structure": "a calculated one from the Materials Project"}, "values": {"filled_shells": {"Tl 6s": {"electrons_per_atom": 1.9, "centre_eV": -4.42, "lower_mark_eV": -6.1, "upper_mark_eV": -1.9}, "Tl 6p": {"electrons_per_atom": 0.8, "centre_eV": null, "lower_mark_eV": null, "upper_mark_eV": -1.0}, "Re 5d": {"electrons_per_atom": 5.6, "centre_eV": -2.95, "lower_mark_eV": -5.6, "upper_mark_eV": -0.6}, "Se 4p": {"electrons_per_atom": 4.3, "centre_eV": -2.84, "lower_mark_eV": -5.6, "upper_mark_eV": -0.6}, "Cl 3p": {"electrons_per_atom": 5.4, "centre_eV": -3.09, "lower_mark_eV": -5.1, "upper_mark_eV": -1.0}}, "shares_within_0.3_eV_of_the_valence_band_top_percent": {"Re 5d": 54, "Se 4p": 37, "Cl 3p": 4, "Tl 6p": 1, "Tl 6s": 1, "the rest": 4}, "shares_within_0.3_eV_of_the_conduction_band_bottom_percent": {"Re 5d": 71, "Se 4p": 16, "Tl 6p": 3, "Cl 3p": 3, "the rest": 8}, "shares_of_the_highest_filled_state_percent": {"Se 4p": 49, "Re 5d": 40, "Cl 3p": 7, "the rest": 3}, "shares_of_the_lowest_empty_state_percent": {"Re 5d": 68, "Se 4p": 19, "Tl 6p": 3, "Cl 3p": 2, "the rest": 8}}, "ground_state": {"method": "r²SCAN+rVV10", "program": "our DFT code", "energy_above_hull_meV_per_atom": 0, "magnetic_order": "none"}, "notes_on_the_results": {"notes": ["Part of Tl 6p lies far down, among the s bands, which pull its lower mark down to −15.3 eV, and can pull its centre too, which comes out at −5.57 eV, so neither is given as a value.", "Energies are from the valence-band top, and states are counted down to −12 eV, or −17 for Tl 6s, Tl 6p, Se 4p and Cl 3p. A shell may have gaps between its marks, so its centre is a mean and needn't be a level. Weight in a distant band can pull a mark far out, and the centre too."]}, "run_times": {"this_property": ["Our DFT code, r²SCAN+rVV10 single point with density of states (20 atoms, 36 k-points, 441-point k-mesh for the density of states): 1.7 min on 16 vCPUs (AMD EPYC)."]}}